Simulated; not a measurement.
{"formula": "Sc6CuGa5", "space_group": "Cmmm", "property": "optical response and colour of a metal", "method": {"name": "r²SCAN", "program": "dft", "known_error": "In our tests on 21 metals, its reflectance near 633 nm missed the measured one by 4 percentage points in the median, but by 19 to 28 in copper, TiN and AuAl₂, and in an earlier test by 38 in VN."}, "notes": ["The spectrum is that of independent particles, without local fields or spin–orbit coupling. The free electrons' damping isn't calculated, but taken as 0.1 eV. The transitions between bands are smeared by 0.1 eV, and their lifetimes, which would smooth peaks and dips, are left out.", "A reflectance is a flat surface's at normal incidence, and the colour is that of its mirror reflection in daylight. They and ε are means over polarisations. The film is free-standing and has that mean ε, and the sunlight is AM1.5G. The sphere is far smaller than the wavelength, and a value for a range is a mean over photon energy.", "The lowest plasmon is taken as the first energy at which ε₁ rises through zero with an ε₂ under 2, or under 5 if that zero is sharp. The strongest peak of energy loss can lie far higher. Over 8 eV ε₁ often grazes zero, so the plasmon can be many eV wide, and another zero could have counted. Its energy hasn't been tested against measurement."], "structure": {"cell": {"a": 4.71, "b": 14.143, "c": 6.626}, "sites": [["Sc", "4k", 0, 0, 0.2474], ["Sc", "8n", 0, 0.3347, 0.2465], ["Cu", "2b", 0.5, 0, 0], ["Ga", "2c", 0.5, 0, 0.5], ["Ga", "4i", 0, 0.1622, 0], ["Ga", "4j", 0, 0.1674, 0.5]], "relaxed_in": "r²SCAN", "starting_structure": "a calculated one from the Alexandria database"}, "values": {"unscreened_plasma_energy_of_free_electrons_eV": 2.87, "least_unscreened_plasma_energy_over_polarisations_eV": 2.81, "polarisation_of_plasmon_and_onset": "none, as they are those of the mean ε", "lowest_plasmon_eV": 14.07, "interband_onset_eV": null, "reflectance_percent": {"450 nm": 51, "550 nm": 55, "633 nm": 57, "650 nm": 57}, "permittivity_at_633_nm": {"ε1": 1.2, "ε2": 26}, "interband_ε2": {"0.5 eV": 17, "0.75 eV": 13, "1 eV": 18, "1.25 eV": 30, "1.5 eV": 34, "2 eV": 25, "3 eV": 15, "5 eV": 9.0}, "colour_CIELAB": {"L*": 79, "a*": 1, "b*": 3, "C*": 4}, "sunlight_absorbed_by_an_opaque_piece_percent": 45, "daylight_through_a_10_nm_film_percent": 21, "width_of_hyperbolic_range_eV": 0.0, "absorption_of_a_small_sphere_in_water_um2_per_um3": {"400 to 700 nm": 14, "700 to 1350 nm": 3.5}, "mean_interband_ε2_from_800_to_2500_nm": 22}, "ground_state": {"method": "r²SCAN", "program": "dft", "energy_above_hull_meV_per_atom": 43, "magnetic_order": "none"}, "notes_on_the_results": {"notes": ["The free electrons' plasma energy is 2.87 eV (2.8 along a, 2.9 along b and 2.9 along c). The mean ε₁ first rises through zero at 0.64 eV, but with an ε₂ of 15 that is too damped to count as a plasmon. The lowest zero that is sharp, or has little loss, is the plasmon at 14.07 eV.", "Up to 8 eV, the mean ε₂ of the transitions between bands has a local peak of 37 at 1.4 eV. It is already over 1 at 0.3 eV, the lowest energy that is looked at, so no onset is given. A clear window, in which it stays under 1 just above the plasmon, is looked for only where the plasmon lies under 5 eV.", "The absorption of a small sphere of it in water has no strong, clear peak between 0.5 and 5 eV, but rises to 55 μm² per μm³ by 5 eV. The sphere's plasmon needs ε₁ near −3.5 and a small ε₂.", "From 2.00 eV to 2.33 eV, ε₁ is negative for one polarisation and positive for another. But to count as hyperbolic it has to be larger in size than ε₂ in both, and no such range is 0.05 eV wide. Within that stretch it comes nearest at 2.03 eV, where ε is 0.56 + 24i along a, −0.55 + 25i along b and 0.31 + 26i along c."]}, "run_times": {"this_property": ["r²SCAN single point with independent-particle optics (12 atoms, 270 k-points, 135-point k-mesh for the optics, 171 bands, k·p interpolation between the k-points): 2.2 min on 4 vCPUs (AMD EPYC)."]}}